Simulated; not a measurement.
{"formula": "Ti2GaC0.5N0.5", "space_group": "P6_3/mmc", "property": "random alloy", "of": {"alloy": "Ti2GaC1-xNx", "x": 0.5}, "method": {"name": "r²SCAN on a special quasirandom cell of 64 atoms, at 0 K and without the entropy of mixing", "program": "The DFT code, and icet 4.0 for the arrangement", "known_error": "We have no test on such alloys, and in our tests on eight alloys of two metals, the mixing energy missed the measured or fitted one by 17 meV per atom on average, and by 48 in Cu–Au."}, "notes": ["Neither end member was found to have moments, and the cell was calculated without spin.", "The distances are means over each shared site's 6 nearest atoms.", "Our list of phases has no other structure of this formula, so none was compared."], "values": {"mixing_energy_meV_per_atom": -15.1, "interaction_parameter_eV_per_shared_site": -0.242, "formation_energy_eV_per_atom": -1.104, "density_g_per_cm3": 5.59, "volume_Å3_per_atom": 13.24, "volume_above_vegards_law_percent": 0.0, "mean_nearest_neighbour_distances_Å": {"Ti–C": 2.1, "Ti–N": 2.08}}, "structure": {"cell": {"a": 3.042, "c": 13.216}, "sites": [["Ti", "4f", "1/3", "2/3", 0.5859], ["Ga", "2c", "1/3", "2/3", 0.25], [{"C": 0.5, "N": 0.5}, "2a", 0, 0, 0]], "relaxed_in": "r²SCAN", "starting_structure": "one between the relaxed Ti2GaC and Ti2GaN, both begun in the structure of Ti2GaC, which is a calculated one from the Materials Project"}, "ground_state": {"method": "r²SCAN", "program": "dft", "energy_above_hull_meV_per_atom": 0}, "notes_on_the_results": {"notes": ["The mixing energy takes the end members on the cell's own k-points, and would be −15.0 meV per atom with them on their usual meshes. In our tests on small cells of metals, the k-points left errors of up to 4 meV per atom in the mixing energy.", "The structure is the supercell's average, in Ti2GaC's symmetry, and the atoms lie up to 0.03 Å from its sites. A learned potential took the relaxation's first steps, and DFT finished it.", "The formation energy is relative to ω-Ti (lower in r²SCAN than its usual form), α-Ga, graphite and N₂ molecules."]}, "run_times": {"this_property": ["r²SCAN single point, 10 runs (8 atoms): from 5 s (432 k-points, light settings) to 14 s (1,024 k-points) on 4 vCPUs, summing to 82 s.", "r²SCAN single point, 3 runs: from 19 s (8 atoms, 960 k-points) to 3.0 min (64 atoms, 120 k-points) on 16 vCPUs (AMD EPYC), summing to 3.6 min.", "r²SCAN relaxation, 2 runs (8 atoms, 432 k-points, 6 steps): 10 to 17 s each on 4 vCPUs.", "r²SCAN relaxation, 2 runs (4 steps): 7 s (8 atoms, 1,156 k-points) and 3.2 min (64 atoms, 60 k-points) on 16 vCPUs (AMD EPYC).", "r²SCAN single point with band energies, 2 runs (8 atoms, 507 k-points): 13 s (bands at 164 k-points) and 13 s (bands at 174 k-points) on 4 vCPUs.", "The learned potential PET-MAD, first guess at the structure, which DFT may not use (8 atoms): 14 s on 4 vCPUs (AMD EPYC).", "The learned potential PET-MAD, relaxations of the shaken end members, with the choice of their supercell (64 atoms): 40 s on 4 vCPUs (AMD EPYC).", "icet and the learned potential PET-MAD, search for a special quasirandom structure, and its relaxation to start DFT from (64 atoms): 40 s on 4 vCPUs (AMD EPYC).", "Together these used 2.1 vCPU-hours.", "Its runs, timed or not, include those on its pure end members."]}}